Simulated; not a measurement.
{"formula": "MnP4", "space_group": "Cc", "property": "surface energy and band edges", "of": {"face": "(1 1 0)", "terminations": ["P, with P at 0.53 Å and MnP at 0.75 Å beneath it as cut", "P, with P at 0.11 Å, P at 0.37 Å, P at 0.47 Å and MnP2 at 0.88 Å beneath it as cut"]}, "method": {"name": "r²SCAN on a slab, with HSE06 for the band edges that are marked so", "program": "dft", "known_error": "In our tests on ten faces, ionisation energies were on average 0.4 eV off in HSE06 and 0.8 in r²SCAN, and up to 1.1 and 1.7 too low (MgO), and seven faces' affinities 0.3 and 0.4 eV off on average, and up to 0.9 and 1.2; the surface energy is untested."}, "notes": ["The slab has no spin, so any moment that Mn would take up at the face is left out.", "The band edges given are the crystal's own.", "Broken P–P bonds may be left dangling, and a face that rebonds can have a far lower energy and other band edges.", "The surface stress is rough: in our test on one face of a metal, it went from 0.8 to 1.9 N/m with the mesh and the thickness.", "The cut breaks 7.9 P–P (2.18 to 2.24 Å) and 6.3 Mn–P (2.23 to 2.33 Å) bonds per nm², for the two new faces together.", "The slab's two sides differ, so its energy and stress are their means, and any pair of numbers is in the order of the terminations.", "The slab is bare and stoichiometric. A learned potential (PET-OMat) chose its cut and starting positions, from which r²SCAN relaxed it, with its middle held. A reconstruction may have been missed."], "caution": "Some of these results are doubtful; see the notes after them.", "values": {"mean_surface_energy_J_per_m2": 1.39, "ionisation_energy_eV": [5.1, 5.25], "electron_affinity_eV": [4.34, 4.5], "ionisation_energy_hse06_eV": [5.44, 5.84], "electron_affinity_hse06_eV": [3.72, 4.12], "work_function_eV": [5.09, 5.25], "mean_tensile_surface_stress_averaged_over_directions_N_per_m": 2.2, "outer_atoms_move_out_from_slab_middle_A": [{"P": -0.08}, {"P": 0.08}]}, "structure": {"cell": {"a": 5.096, "b": 10.503, "c": 10.859, "beta": 93.82}, "sites": [["Mn", "4a", 0, 0.1, 0], ["Mn", "4a", 0.2184, 0.2278, 0.2217], ["P", "4a", 0.0186, 0.1156, 0.7875], ["P", "4a", 0.0303, 0.4183, 0.7624], ["P", "4a", 0.1873, 0.4498, 0.9573], ["P", "4a", 0.1951, 0.2467, 0.4405], ["P", "4a", 0.2885, 0.0555, 0.5215], ["P", "4a", 0.3033, 0.2533, 0.021], ["P", "4a", 0.4135, 0.1199, 0.7113], ["P", "4a", 0.425, 0.4276, 0.6966]], "relaxed_in": "r²SCAN", "starting_structure": "a calculated one from the Materials Project", "slab": {"atoms": 100, "thickness_A": 22.9, "surface_cell": {"a": 5.84, "b": 10.86, "gamma": 88.3}}}, "ground_state": {"method": "r²SCAN", "program": "dft", "energy_above_hull_meV_per_atom": 0, "magnetic_order": "none"}, "notes_on_the_results": {"notes": ["Relaxing forms new P–P bonds of 2.37 Å in place of severed ones.", "The slab has no gap, because its faces have states of their own or charge passes between them. Moments or a larger reconstruction could open a gap and lower the energy.", "HSE06 was run on a mesh that is coarse for a slab with no gap, so its band edges are less sure.", "Another cut of this face gives 1.45 J/m², as the mean of its two sides.", "The remaining notes are on the crystal's structure and ground state.", "At its size, the gap in r²SCAN is typically 20 to 40% too narrow, by our tests, and can be under half the real one."]}, "run_times": {"this_property": ["The learned potential PET-OMat, first guess at the structure, which DFT may not use (20 atoms): 9 s on 4 vCPUs (Intel Xeon).", "The learned potential PET-OMat, screening and relaxations of candidate slabs, 4 runs: from 85 s (at most 200 atoms, 1 face) to 6.1 min (at most 128 atoms, 14 faces) on 16 vCPUs, summing to 13 min.", "r²SCAN single point, 19 runs: from 22 s (40 atoms, 18 k-points, cell with vacuum) to 21 min (200 atoms, 25 k-points, cell with vacuum) on 16 vCPUs (Intel Xeon), summing to 86 min.", "r²SCAN single point, 6 runs: from 23 s (20 atoms, 16 k-points, cell with vacuum) to 5.3 min (20 atoms, 750 k-points) on 4 vCPUs, summing to 13 min.", "r²SCAN relaxation in a fixed cell, 2 runs (20 atoms, cell with vacuum): 46 s (20 k-points, 5 steps) and 69 s (56 k-points, 4 steps) on 4 vCPUs (Intel Xeon 6975P-C).", "r²SCAN relaxation in a fixed cell, 9 runs (cell with vacuum): from 35 s (60 atoms, 15 k-points, 8 steps) to 17 min (200 atoms, 16 k-points, 9 steps) on 16 vCPUs, summing to 42 min.", "HSE06 single point with band energies (20 atoms, 75 k-points, bands at 4 k-points): 1.8 min on 16 vCPUs (Intel Xeon).", "r²SCAN single point with band energies (20 atoms, 75 k-points, bands at 1 k-point): 44 s on 4 vCPUs (Intel Xeon).", "r²SCAN single point with band energies (60 atoms, 18 k-points, bands at 22 k-points, cell with vacuum): 1.7 min on 16 vCPUs (Intel Xeon).", "HSE06 single point, 4 runs (cell with vacuum): from 93 s (20 atoms, 16 k-points) to 10 min (120 atoms, 4 k-points) on 16 vCPUs (Intel Xeon), summing to 20 min.", "Together these used 45 vCPU-hours.", "These runs were for 4 cuts of its faces together."]}}